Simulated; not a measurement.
{"material": "amorphous La₀.₆Ta₀.₄O₁.₉ on monolayer MoS₂", "family": "amorphous insulators on monolayer channels", "design": {"channel": "MoS2", "host": "La", "guest": "Ta", "share": 0.4, "nitrogen": 0}, "what": "one cell of amorphous La₀.₆Ta₀.₄O₁.₉", "formula": "La19Ta13O61", "method": "Quenched from the melt with the learned potential PET-MAD, which also gave the vibrations, and relaxed with its cell in r²SCAN (our DFT code). The gap with vibrations is from one snapshot, so its difference from the gap at rest is noisy. A gap is at Γ. It passes over one filled level for every 20 anions, and up to as many empty ones that are spread over fewer than ten atoms. The optical permittivity is from r²SCAN in VASP.", "check_against_measurements": {"summary": "This method failed its check, against 20 barriers for holes by photoemission on MoS₂ and WS₂ of one or more layers. A change of insulator was 1.31 eV off (root mean square), where 0.5 was allowed and predicting no change gives 1.28. The values were 1.0 eV off, and the worst, one each of TiO₂ and ZnO, 2.5 eV. Three changes of channel on silica were 0.95 eV off, against 0.57. Six conduction edges by internal photoemission were from 0.4 eV too low to 1.4 eV too high. These figures are from before hydrogen was tethered to the anions in the melt. The channel's gap, which the barrier for electrons subtracts, is unchecked, as are the density, the permittivity and the bonds.", "properties": {}}, "caveats": ["By our own rule, a cell is partly crystallised if its cations' strongest Bragg peak is over half a perfect crystal's. Glassy ones have 0.15 to 0.4 of it, and some lie between.", "The hybrid's gaps of these glasses can miss those of real films by about 2 eV either way. Silica's is 9.9 eV against a measured 8.9 (Afanas'ev and Stesmans, 2000)."], "quench_ps": 14.4, "partly_crystallised": false, "density_g_cm3": 7.15, "optical_permittivity_zz": 4.19, "gap_ev": {"r2scan": 4.404, "hse06": 5.519, "dielectric_dependent_pbe0": 6.179, "dielectric_dependent_pbe0_with_vibrations": 5.593}, "cations": {"La": {"anions_around": 7.368, "median_bond_angstrom": 2.525}, "Ta": {"anions_around": 5.846, "median_bond_angstrom": 1.96}}, "largest_force_left_ev_angstrom": 0.038, "structure_from_learned_potential": {"lattice_angstrom": [[11.155, 0.0, 0.0], [0.0, 11.155, 0.0], [0.0, 0.0, 11.155]], "sites_fractional": [["O", 0.7686, 0.4995, 0.368], ["La", 0.6309, 0.7789, 0.1989], ["O", 0.8281, 0.2443, 0.5836], ["O", 0.2283, 0.9457, 0.7951], ["O", 0.7792, 0.8921, 0.8056], ["O", 0.1245, 0.9115, 0.4102], ["O", 0.3357, 0.1819, 0.7095], ["O", 0.2065, 0.2488, 0.077], ["La", 0.7697, 0.1169, 0.2054], ["Ta", 0.4981, 0.0068, 0.3709], ["La", 0.6192, 0.4953, 0.6412], ["Ta", 0.4526, 0.6526, 0.4217], ["O", 0.5286, 0.1749, 0.4153], ["O", 0.8162, 0.019, 0.0309], ["O", 0.3986, 0.7221, 0.5902], ["La", 0.3645, 0.2804, 0.5359], ["Ta", 0.0246, 0.1715, 0.5671], ["La", 0.4902, 0.5493, 0.9261], ["O", 0.8448, 0.4979, 0.5745], ["O", 0.6359, 0.6589, 0.512], ["O", 0.0225, 0.3514, 0.5323], ["O", 0.4296, 0.5208, 0.7228], ["O", 0.197, 0.4984, 0.635], ["La", 0.1386, 0.7819, 0.2472], ["O", 0.9476, 0.9043, 0.2143], ["Ta", 0.6757, 0.169, 0.5316], ["Ta", 0.7327, 0.3717, 0.9736], ["La", 0.9183, 0.9236, 0.4275], ["O", 0.0426, 0.6513, 0.0897], ["O", 0.4448, 0.3259, 0.9062], ["O", 0.4596, 0.4862, 0.4657], ["O", 0.5893, 0.9894, 0.2247], ["La", 0.1918, 0.1461, 0.854], ["La", 0.999, 0.4423, 0.7439], ["O", 0.7825, 0.7635, 0.342], ["La", 0.5942, 0.4077, 0.2648], ["O", 0.9888, 0.1395, 0.1447], ["O", 0.3776, 0.1097, 0.9774], ["La", 0.6294, 0.8556, 0.6026], ["O", 0.0384, 0.2314, 0.7318], ["O", 0.532, 0.9289, 0.8321], ["O", 0.9649, 0.1369, 0.406], ["O", 0.7764, 0.305, 0.1359], ["Ta", 0.8273, 0.6494, 0.4575], ["Ta", 0.9087, 0.6634, 0.9882], ["O", 0.6192, 0.6998, 0.778], ["O", 0.5245, 0.7725, 0.0095], ["O", 0.1691, 0.7467, 0.6588], ["O", 0.6749, 0.4606, 0.8385], ["O", 0.6139, 0.4618, 0.0681], ["Ta", 0.6498, 0.818, 0.8868], ["O", 0.3463, 0.4623, 0.0581], ["Ta", 0.8655, 0.3705, 0.4415], ["La", 0.0026, 0.8439, 0.7586], ["O", 0.4687, 0.9862, 0.5479], ["O", 0.5735, 0.2812, 0.616], ["O", 0.6765, 0.2178, 0.9249], ["O", 0.9787, 0.8294, 0.9666], ["O", 0.2873, 0.651, 0.8657], ["O", 0.6809, 0.0748, 0.6729], ["O", 0.2915, 0.6628, 0.3751], ["La", 0.3334, 0.878, 0.9656], ["Ta", 0.2065, 0.5614, 0.0467], ["O", 0.3409, 0.0158, 0.3283], ["O", 0.4745, 0.2576, 0.1778], ["La", 0.2663, 0.9228, 0.5745], ["La", 0.1635, 0.1299, 0.2843], ["La", 0.1516, 0.4836, 0.3998], ["O", 0.9715, 0.3801, 0.3135], ["La", 0.9999, 0.3545, 0.1003], ["O", 0.0165, 0.0427, 0.8964], ["O", 0.8516, 0.5094, 0.0303], ["O", 0.5115, 0.8252, 0.3855], ["Ta", 0.9868, 0.9799, 0.0613], ["O", 0.7372, 0.2674, 0.3831], ["O", 0.1812, 0.1304, 0.5321], ["Ta", 0.3738, 0.2727, 0.0494], ["O", 0.9881, 0.6459, 0.4062], ["O", 0.8494, 0.7737, 0.5771], ["O", 0.9396, 0.6405, 0.8258], ["O", 0.966, 0.0198, 0.6275], ["O", 0.1607, 0.9551, 0.1038], ["La", 0.513, 0.1472, 0.8039], ["O", 0.1571, 0.4908, 0.1898], ["O", 0.2735, 0.7141, 0.0945], ["La", 0.8389, 0.1198, 0.8238], ["O", 0.5264, 0.6138, 0.2718], ["O", 0.7018, 0.0162, 0.4443], ["O", 0.1127, 0.4686, 0.9361], ["O", 0.7569, 0.7438, 0.0162], ["O", 0.8896, 0.323, 0.9023], ["Ta", 0.2903, 0.6253, 0.6954], ["O", 0.2435, 0.3029, 0.3695]]}, "structure_after_r2scan": {"lattice_angstrom": [[11.062, -0.142, 0.064], [-0.142, 11.212, -0.287], [0.064, -0.287, 11.183]], "sites_fractional": [["O", 0.7815, 0.4935, 0.3651], ["La", 0.6352, 0.7861, 0.194], ["O", 0.8336, 0.2414, 0.5805], ["O", 0.2288, 0.9456, 0.7927], ["O", 0.7751, 0.8995, 0.7882], ["O", 0.1077, 0.8934, 0.4239], ["O", 0.3288, 0.1986, 0.7272], ["O", 0.2038, 0.2555, 0.0858], ["La", 0.7002, 0.1254, 0.1379], ["Ta", 0.4923, 0.999, 0.3888], ["La", 0.6312, 0.5125, 0.6471], ["Ta", 0.4628, 0.6535, 0.4224], ["O", 0.5161, 0.1685, 0.4315], ["O", 0.7282, 0.9469, 0.0311], ["O", 0.4108, 0.7167, 0.6006], ["La", 0.3631, 0.3084, 0.5671], ["Ta", 0.039, 0.1721, 0.5646], ["La", 0.5029, 0.5606, 0.9295], ["O", 0.8516, 0.4985, 0.5712], ["O", 0.6502, 0.6631, 0.5087], ["O", 0.03, 0.3487, 0.5344], ["O", 0.4334, 0.511, 0.7242], ["O", 0.2134, 0.4883, 0.6292], ["La", 0.1284, 0.7596, 0.2645], ["O", 0.9667, 0.9004, 0.2067], ["Ta", 0.6698, 0.1758, 0.5317], ["Ta", 0.7353, 0.3776, 0.9752], ["La", 0.9036, 0.9399, 0.4144], ["O", 0.0447, 0.664, 0.0764], ["O", 0.4576, 0.3309, 0.9165], ["O", 0.4744, 0.4896, 0.4632], ["O", 0.5715, 0.9854, 0.2347], ["La", 0.1838, 0.1372, 0.8653], ["La", 0.0051, 0.4398, 0.7441], ["O", 0.7998, 0.7522, 0.3269], ["La", 0.6047, 0.4177, 0.2681], ["O", 0.9304, 0.1259, 0.1091], ["O", 0.3763, 0.1197, 0.9794], ["La", 0.6273, 0.8567, 0.6197], ["O", 0.0472, 0.2312, 0.733], ["O", 0.5306, 0.9326, 0.8409], ["O", 0.9893, 0.1378, 0.4001], ["O", 0.7723, 0.3196, 0.1385], ["Ta", 0.8358, 0.6509, 0.4483], ["Ta", 0.9058, 0.6589, 0.9793], ["O", 0.6239, 0.7053, 0.7864], ["O", 0.5207, 0.7776, 0.0121], ["O", 0.1708, 0.7301, 0.6663], ["O", 0.6824, 0.4552, 0.8385], ["O", 0.6186, 0.4714, 0.0689], ["Ta", 0.6575, 0.84, 0.9031], ["O", 0.3452, 0.4692, 0.062], ["Ta", 0.871, 0.366, 0.4432], ["La", 0.9872, 0.8393, 0.7466], ["O", 0.4592, 0.9776, 0.5633], ["O", 0.5762, 0.2923, 0.6235], ["O", 0.6811, 0.2098, 0.9394], ["O", 0.956, 0.8291, 0.9586], ["O", 0.2978, 0.655, 0.8696], ["O", 0.6731, 0.0864, 0.6745], ["O", 0.2981, 0.6622, 0.3848], ["La", 0.3369, 0.8764, 0.9613], ["Ta", 0.2079, 0.5688, 0.0456], ["O", 0.3323, 0.9947, 0.3421], ["O", 0.4884, 0.2585, 0.1706], ["La", 0.2583, 0.911, 0.5756], ["La", 0.184, 0.1325, 0.2941], ["La", 0.1604, 0.4804, 0.4006], ["O", 0.9812, 0.3685, 0.315], ["La", 0.9964, 0.3503, 0.1031], ["O", 0.9955, 0.0319, 0.8863], ["O", 0.8635, 0.5035, 0.0309], ["O", 0.5203, 0.822, 0.3959], ["Ta", 0.9915, 0.9742, 0.0579], ["O", 0.733, 0.2673, 0.3873], ["O", 0.1958, 0.1296, 0.5325], ["Ta", 0.3767, 0.2836, 0.053], ["O", 0.0001, 0.6325, 0.4019], ["O", 0.8613, 0.7821, 0.5648], ["O", 0.936, 0.6338, 0.8157], ["O", 0.9662, 0.0261, 0.6186], ["O", 0.1586, 0.9871, 0.0723], ["La", 0.5078, 0.1498, 0.8047], ["O", 0.1492, 0.5121, 0.1913], ["O", 0.271, 0.7251, 0.0996], ["La", 0.8443, 0.1304, 0.7991], ["O", 0.5327, 0.6168, 0.2699], ["O", 0.6894, 0.015, 0.4522], ["O", 0.1173, 0.4706, 0.9321], ["O", 0.7462, 0.7138, 0.008], ["O", 0.891, 0.3216, 0.8971], ["Ta", 0.3, 0.6231, 0.6984], ["O", 0.2584, 0.3035, 0.375]]}, "run_times": ["r²SCAN and HSE06 on the channel in our DFT code, 2 runs (3 to 12 atoms): 8 to 30 s each on 16 vCPUs (AMD EPYC, Intel Xeon).", "melt, quench and vibrations of the glass with PET-MAD, 6 runs (93 atoms): 707 to 1,874 s each on 4 vCPUs (AMD EPYC, Intel Xeon).", "r²SCAN relaxation of the glass in our DFT code, 6 runs (93 atoms): 169 to 746 s each on 16 vCPUs (AMD EPYC, Intel Xeon).", "levels of the glass in our DFT code, once with HSE06 and twice with dielectric-dependent PBE0, 6 runs (93 atoms): 213 to 417 s each on 16 vCPUs (AMD EPYC, Intel Xeon).", "melt and quench of the film with PET-MAD, 16 runs (116 atoms): 1,809 to 2,712 s each on 4 vCPUs (AMD EPYC).", "relaxation of the sheet on the film with PET-MAD and D3, 16 runs (152 atoms): 348 to 884 s each on 4 vCPUs (AMD EPYC).", "r²SCAN+rVV10 relaxation of the stack in our DFT code, 16 runs (152 atoms): 69 to 183 s each on 16 vCPUs (AMD EPYC, Intel Xeon)."]}